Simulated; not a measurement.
{"formula": "BaO", "space_group": "P6_3/mmc", "property": "phonon spectrum", "method": {"name": "harmonic phonons by finite displacements in r²SCAN", "program": "The DFT code for the forces and phonopy 4.13 for the interpolation, with our own scripts for the force constants and sums", "known_error": "In our tests of r²SCAN on insulators without moments, the highest optical frequency at Γ, without any longitudinal shift, was typically 1.3% from the measured one (91 crystals) and the entropy at 298 K 1.2% (62), with nine in ten within about 6 and 4%, but one soft polar mode was 30% too low."}, "notes": ["The force constants are from frozen waves at 4 distinct wavevectors, on a superlattice that is at least 7 Å across.", "The LO–TO splitting is from Born charges and ε∞ found by perturbation theory with r²SCAN.", "The sums over the modes are given whether or not the crystal survives to each temperature, and leave out anharmonicity and thermal expansion.", "An instability between the calculated wavevectors could be missed, as could a weak one to a uniform strain.", "The Debye temperature is that of a Debye spectrum with the same mean frequency, and can lie far from the usual one, which rests on the sound waves.", "The dispersion's lines are in the reciprocal axes of the conventional cell, and run from Γ up to the wave that doubles the primitive cell. A point with * is interpolated, which is least sure for the lowest branches, and can make a real mode imaginary. At ζ = 0 the longitudinal modes have their shift for that direction. On a superlattice under 10 Å across, a low mode with * can be off by half or more, as one was in our test of HfVGe. Only the lowest and the highest modes are listed, and … stands for the rest.", "The remaining notes are on the crystal's structure and ground state.", "The gap in r²SCAN is typically 20 to 30% too narrow, by our tests."], "caution": "Some of these results are doubtful; see the notes after them.", "structure": {"cell": {"a": 3.865, "c": 52.048}, "sites": [["Ba", "2a", 0, 0, 0], ["Ba", "2c", "1/3", "2/3", 0.25], ["Ba", "4e", 0, 0, 0.1252], ["Ba", "4f", "1/3", "2/3", 0.0626], ["Ba", "4f", "1/3", "2/3", 0.6874], ["O", "4e", 0, 0, 0.2184], ["O", "4f", "1/3", "2/3", 0.1563], ["O", "4f", "1/3", "2/3", 0.531], ["O", "4f", "1/3", "2/3", 0.5942]], "relaxed_in": "r²SCAN", "starting_structure": "a calculated one from the Materials Project"}, "values": {"has_imaginary_modes": null, "highest_frequency_cm-1": 418, "optical_frequencies_at_gamma_cm-1": [13, 13, 14, 14, 25, 25, 27, 27, 31, 31, 34, 34, 43, 43, 47, 47, 50, 50, 53, 53, 60, 60, 60, 61, 61, 61, 62, 62, 64, 64, 64, 64, 65, 65, 88, 90, 113, 114, 121, 124, 124, 127, 127, 130, 130, 134, 136, 136, 136, 143, 143, 149, 149, 151, 151, 161, 161, 164, 164, 164, 171, 171, 176, 176, 181, 181, 195, 195, 198, 198, 205, 205, 207, 207, 209, 209, 210, 210, 401, 402, 402, 402, 405, 405, 408, 409, 410, 413, 415, 416, 417, 417, 418], "frequencies_at_zone_boundary_cm-1": {"A": [7, 7, 7, 7, 15, 15, 20, 20, 20, 20, 32, 32, 32, 32, 45, 45, 45, 45, 46, 46, 52, 52, 52, 52, 60, 60, 60, 60, 63, 63, 63, 63, 65, 65, 65, 65, 75, 75, 102, 102, 125, 125, 125, 125, 125, 125, 133, 133, 133, 133, 144, 144, 147, 147, 147, 147, 157, 157, 164, 164, 167, 167, 167, 167, 179, 179, 179, 179, 197, 197, 197, 197, 206, 206, 206, 206, 210, 210, 210, 210, 401, 401, 402, 402, 405, 405, 408, 408, 411, 411, 414, 414, 416, 416, 418, 418], "M": [65, 66, 67, 67, 67, 68, 68, 70, 71, 72, 72, 74, 75, 76, 76, 77, 81, 82, 83, 83, 84, 84, 84, 84, 85, 86, 89, 91, 92, 94, 94, 95, 128, 128, 130, 130, 133, 133, 133, 138, 139, 140, 142, 142, 143, 143, 150, 150, 151, 152, 154, 155, 155, 156, 157, 158, 162, 168, 178, 179, 179, 182, 191, 196, 196, 198, 198, 203, 204, 208, 208, 209, 212, 213, 214, 216, 217, 228, 232, 243, 245, 249, 249, 254, 255, 270, 274, 310, 312, 342, 346, 367, 369, 382, 383, 387], "L": [65, 65, 67, 67, 68, 68, 69, 69, 71, 71, 74, 74, 75, 75, 76, 76, 82, 82, 83, 83, 84, 84, 84, 84, 86, 86, 90, 90, 93, 93, 95, 95, 128, 128, 130, 130, 133, 133, 135, 135, 140, 140, 142, 142, 145, 145, 146, 146, 151, 151, 155, 155, 157, 157, 158, 158, 167, 167, 173, 173, 187, 187, 188, 188, 199, 199, 201, 201, 205, 205, 211, 211, 213, 213, 215, 215, 218, 218, 242, 242, 247, 247, 252, 252, 256, 256, 292, 292, 329, 329, 358, 358, 377, 377, 386, 386]}, "dispersion_cm-1": {"(ζ, 0, 0)": {"ζ = 0": [0, 0, 0, 13, 13, 14, 14, 25, 25, 27, 27, 31, 31, 34, 34, 43, 43, 47, 47, 50, 50, 53, 53, 60, 60, 60, "…", 415, 416, 417, 417, 418], "ζ = 1/4*": [42, 46, 46, 47, 48, 48, 52, 52, 56, 57, 57, 59, 63, 64, 67, "…", 368, 370, 382, 382, 388], "ζ = 1/2": [65, 66, 67, 67, 67, 68, 68, 70, 71, 72, 72, 74, 75, 76, 76, 77, "…", 367, 369, 382, 383, 387]}, "(ζ, ζ, 0)": {"ζ = 0": [0, 0, 0, 13, 13, 14, 14, 25, 25, 27, 27, 31, 31, 34, 34, 43, 43, 47, 47, 50, 50, 53, 53, 60, 60, 60, "…", 415, 416, 417, 417, 418], "ζ = 1/3*": [68, 68, 70, 70, 70, 70, 71, 71, 72, 72, 75, 76, 81, 81, 84, 84, 107, 107, 108, 108, 108, 109, 111, 111, "…", 279, 281, 283, 283, 284, 284], "ζ = 1/2": [65, 66, 67, 67, 67, 68, 68, 70, 71, 72, 72, 74, 75, 76, 76, 77, "…", 367, 369, 382, 383, 387]}, "(0, 0, ζ)": {"ζ = 0": [0, 0, 0, 13, 13, 14, 14, 25, 25, 27, 27, 31, 31, 34, 34, 43, 43, 47, 47, 50, 50, 53, 53, 60, 60, 60, 61, "…", 415, 416, 417, 417, 418], "ζ = 1/4*": [3, 3, 8, 10, 10, 17, 17, 23, 23, 23, 29, 29, 34, 34, 38, 43, 43, 46, 46, 50, 50, 52, 52, 53, 60, 60, "…", 415, 416, 417, 417, 418], "ζ = 1/2": [7, 7, 7, 7, 15, 15, 20, 20, 20, 20, 32, 32, 32, 32, 45, 45, 45, 45, 46, 46, 52, 52, 52, 52, 60, 60, 60, 60, 63, 63, 63, 63, 65, 65, 65, 65, 75, 75, 102, 102, 125, 125, 125, 125, 125, 125, 133, 133, 133, 133, "…", 408, 408, 411, 411, 414, 414, 416, 416, 418, 418]}}, "density_of_states": {"bin_width_cm-1": 25, "percent_of_modes": [0, 3, 13, 14, 8, 12, 9, 11, 9, 5, 3, 2, 3, 3, 3, 2, 0]}, "mean_frequency_cm-1": 166, "mean_frequency_by_element_cm-1": {"Ba": 97, "O": 234}, "debye_temperature_of_the_mean_frequency_K": 318, "widest_gap_cm-1": 0, "zero_point_energy_meV_per_atom": 30.9, "vibrational_free_energy_meV_per_atom": {"50 K": 30, "100 K": 26, "200 K": 5, "298 K": -26, "600 K": -166, "1000 K": -409}, "vibrational_entropy_J_per_K_mol_atoms": {"50 K": 4.4, "100 K": 12.8, "200 K": 26.1, "298 K": 35.2, "600 K": 52.0, "1000 K": 64.6}, "isochoric_heat_capacity_J_per_K_mol_atoms": {"50 K": 8.2, "100 K": 16.1, "200 K": 21.7, "298 K": 23.4, "600 K": 24.5, "1000 K": 24.8}, "isochoric_specific_heat_at_298_K_J_per_g_K": 0.305, "mean_on_site_force_constant_N_per_m": {"Ba": 89, "O": 57}, "rms_displacement_along_one_axis_at_298_K_Å": null, "rms_displacement_along_one_axis_at_0_K_Å": null, "rms_displacement_by_axis_at_298_K_Å": null}, "measured": ["Measured on BaO (NaCl type, Fm-3m): Debye temperature 291 K (from elastic constants).", "Measured on BaO (Fm-3m): Debye temperature 320 K.", "Measured on BaO (rock salt, Fm-3m): Debye temperature 290.9 K (298 K, from elastic constants, Hill average of single-crystal elastic constants, ultrasonic pulse).", "Measured on BaO (Fm-3m): heat capacity 47.78 J/(mol K).", "Measured on BaO (Fm-3m): heat capacity 47.8 J/(mol K) (298 K).", "Measured on BaO (Fm-3m): highest zone-centre phonon 146 cm⁻¹ (infrared TO mode).", "Measured on BaO (Fm-3m): standard entropy 70.4 J/(mol K), or 35.2 J/(K·mol of atoms) (298 K).", "Measured on BaO (Fm-3m): standard entropy 72.1 J/(mol K) (298.15 K, evaluated compilation).", "Measured on BaO (Fm-3m): standard entropy 70 J/(mol K) (298 K)."], "ground_state": {"method": "r²SCAN", "program": "dft", "energy_above_hull_meV_per_atom": 10, "magnetic_order": "none"}, "notes_on_the_results": {"notes": ["The mode of 7 cm⁻¹ at A is within the calculation's noise of zero, and so might be imaginary.", "The optical frequencies at Γ are without the shift of the longitudinal modes, which takes none above the highest.", "The zone's boundary is listed only where a wave doubles the cell. The softest mode there has 90% of its kinetic energy on Ba and 10% on O, and moves the atoms mostly perpendicular to c.", "The spectrum has no gap wider than 6 cm⁻¹.", "A mode at Γ or on the zone's boundary is too soft, beside the calculation's noise, to be sure of its frequency or that it's real, so the displacements are unsettled and may be far off, and the sums at 50 to 200 K are less sure than the rest.", "The remaining notes are on the crystal's structure and ground state.", "The crystal's relaxation began in space group Cmcm with 32 atoms in the primitive cell, and ended within 0.03 Å of the higher symmetry of space group P6_3/mmc.", "The crystal lies 10 meV per atom above another structure of this formula, a measured one (COD 9008599) in space group Fm-3m."]}, "run_times": {"this_property": ["r²SCAN single point, 62 runs: from 18 s (32 atoms, 96 k-points) to 2.5 min (64 atoms, 48 k-points) on 16 vCPUs, summing to 87 min.", "r²SCAN DFPT permittivity and Born charges with their ground state (32 atoms, 49 k-points, further k-points of its own for the field's response): 87 s on 16 vCPUs (AMD EPYC).", "phonopy, phonon spectrum and thermal properties from given force constants (32 atoms): 9 s on 4 vCPUs (Intel Xeon).", "phonopy, phonon density of states from given force constants (32 atoms): 2 s on 4 vCPUs (Intel Xeon).", "phonopy, phonon dispersion from given force constants (32 atoms): 2 s on 4 vCPUs (Intel Xeon).", "Together these used 24 vCPU-hours."]}}